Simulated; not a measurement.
{"formula": "BaCo2GeAs", "space_group": "I4mm", "property": "orbital make-up of the electronic states", "method": {"name": "r²SCAN, with Löwdin's projections of the states", "program": "our DFT code", "known_error": "In our tests on 61 crystals, our DFT code and VASP agreed within 0.05 eV on a centre and 1 point on a share nine times in ten, but another choice of orbitals often changes a share by 10 to 60% of itself, and typically moves a centre by 0.1 eV, or by 0.3 for an early metal's d and 0.7 for a metal's p."}, "notes": ["Our DFT code projects the states on free atoms' orbitals, made orthogonal by Löwdin's method, and our own script averages over energy, so counts and shares are approximate.", "A shell's centre is the mean energy of the middle 80% of its filled states, over all its element's atoms, and its marks are the means around their 10% and 90% points. Its count includes its share of the bonds, so a formally empty shell has one too.", "Energies are from the Fermi level, and states are counted down to −12 eV, or −17 for Ba 5p, Ge 4s, Ge 4p, As 4s and As 4p. A shell may have gaps between its marks, so its centre is a mean and needn't be a level. Weight in a distant band can pull a mark far out, and the centre too.", "Densities of states are of both spins, and are converged to about 5%, except beside narrow peaks and in dips. Those at the Fermi level are averaged over about 0.1 eV, so beside a steep edge they take in its tail.", "The rest of the states lies in shells that aren't named, such as most elements' outer s, or in no orbital, as between the atoms. Most metals' empty p shells aren't projected on, so their neighbours' counts and shares take in part of that weight.", "The empty d shell of Ba is projected on for the shares, and not for the counts.", "The d shell of Ba is wide enough to take in part of the neighbours' states, so its weight at the Fermi level can be too high.", "These states are calculated without spin–orbit coupling, which would split Ba 5p.", "The remaining notes are on the crystal's structure and ground state.", "r²SCAN puts the magnetic metals Cr, Fe and Co too low in energy beside many of their compounds, so one that has been made can seem unstable, most of all where that element is among its competing phases.", "r²SCAN can give a metal moments that are too large, or that the real one lacks, and can choose the wrong order."], "caution": "The crystal's structure or ground state is in some doubt; see the notes after the results.", "values": {"filled_shells": {"Ba 5p": {"electrons_per_atom": 6.0, "centre_eV": -13.97, "lower_mark_eV": -14.4, "upper_mark_eV": -13.1}, "Co 3d": {"electrons_per_atom": 8.0, "centre_eV": -2.02, "lower_mark_eV": -3.9, "upper_mark_eV": -0.7}, "Ge 4s": {"electrons_per_atom": 1.6, "centre_eV": -8.93, "lower_mark_eV": -9.5, "upper_mark_eV": -4.8}, "Ge 4p": {"electrons_per_atom": 3.3, "centre_eV": -2.96, "lower_mark_eV": -5.4, "upper_mark_eV": -1.0}, "As 4s": {"electrons_per_atom": 1.7, "centre_eV": -11.68, "lower_mark_eV": -12.8, "upper_mark_eV": -8.1}, "As 4p": {"electrons_per_atom": 4.1, "centre_eV": -3.91, "lower_mark_eV": -5.4, "upper_mark_eV": -1.6}}, "states_at_the_fermi_level_per_eV_per_atom": 0.5, "mean_states_per_eV_per_atom_in_ranges_from_the_fermi_level": {"−1.5 to 0 eV": 0.99, "−0.3 to 0 eV": 0.52, "0 to 0.3 eV": 0.56, "0 to 1.5 eV": 0.69}, "shares_at_the_fermi_level_percent": {"Co 3d": 58, "Ge 4p": 12, "Ba 5d": 11, "As 4p": 11, "Ge 4s": 1, "As 4s": 1, "the rest": 6}, "states_at_the_fermi_level_per_eV_per_atom_of_its_element": {"Ba 5d": 0.28, "Co 3d": 0.73, "Ge 4s": 0.021, "Ge 4p": 0.31, "As 4s": 0.02, "As 4p": 0.27}}, "structure": {"cell": {"a": 3.997, "c": 12.477}, "sites": [["Ba", "2a", 0, 0, 0], ["Co", "4b", 0, 0.5, 0.2457], ["Ge", "2a", 0, 0, 0.3412], ["As", "2a", 0, 0, 0.6529]], "relaxed_in": "r²SCAN", "starting_structure": "a calculated one from the Open Quantum Materials Database"}, "ground_state": {"method": "r²SCAN", "program": "our DFT code", "energy_above_hull_meV_per_atom": 90, "magnetic_order": "antiferromagnetic"}, "notes_on_the_results": {"notes": ["Within 1.5 eV of the Fermi level the density of states, per eV and atom and averaged over about 0.1 eV, is highest (1.81) at −1.15 eV. It stays above half of that from −1.98 to −0.68 eV, which reaches beyond those 1.5 eV. Within 1.5 eV of the Fermi level it is lowest (0.37) at −0.45 eV.", "The remaining notes are on the crystal's structure and ground state.", "In its magnetic order, a distortion strains the crystal by up to 0.9%, which is averaged out in the structure that is given."]}, "run_times": {"this_property": ["Our DFT code, r²SCAN single point with density of states, 2 runs (10 atoms, 7×7×7 k-mesh, 2,028-point k-mesh for the density of states, spin-polarised): 2.3 to 2.5 min each on 16 vCPUs (AMD EPYC).", "Of these, the runs added for the analysis of the shells (methods run: r²SCAN) used 41 vCPU-minutes.", "Of these, the runs added for the analysis of the Fermi level (methods run: r²SCAN) used 36 vCPU-minutes.", "A calculation may also rest on runs that weren't added for it."]}}